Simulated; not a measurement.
{"formula": "FeNi9Al2", "space_group": "P4/mmm", "property": "optical response and colour of a metal", "method": {"name": "r²SCAN", "program": "dft", "known_error": "In our tests on 21 metals, its reflectance near 633 nm missed the measured one by 4 percentage points in the median, but by 19 to 28 in copper, TiN and AuAl₂, and in an earlier test by 38 in VN."}, "notes": ["The spectrum is that of independent particles, without local fields or spin–orbit coupling. The free electrons' damping isn't calculated, but taken as 0.1 eV. The transitions between bands are smeared by 0.1 eV, and their lifetimes, which would smooth peaks and dips, are left out.", "A reflectance is a flat surface's at normal incidence, and the colour is that of its mirror reflection in daylight. They and ε are means over polarisations. The film is free-standing and has that mean ε, and the sunlight is AM1.5G. The sphere is far smaller than the wavelength, and a value for a range is a mean over photon energy.", "These are the figures of the magnetic order that is given, and can change much with that order. The plasma energy and colour can be far off if the moments are false.", "The lowest plasmon is taken as the first energy at which ε₁ rises through zero with an ε₂ under 2, or under 5 if that zero is sharp. The strongest peak of energy loss can lie far higher. Over 8 eV ε₁ often grazes zero, so the plasmon can be many eV wide, and another zero could have counted. Its energy hasn't been tested against measurement.", "The remaining notes are on the crystal's structure and ground state.", "r²SCAN can give a metal moments that are too large, or that the real one lacks, and can choose the wrong order."], "structure": {"cell": {"a": 3.526, "c": 10.548}, "sites": [["Fe", "1a", 0, 0, 0], ["Ni", "1c", 0.5, 0.5, 0], ["Ni", "2e", 0, 0.5, 0.5], ["Ni", "2h", 0.5, 0.5, 0.3331], ["Ni", "4i", 0, 0.5, 0.1642], ["Al", "2g", 0, 0, 0.3335]], "relaxed_in": "r²SCAN", "starting_structure": "a guess, made by putting other elements into a known structure and scaling its cell"}, "values": {"unscreened_plasma_energy_of_free_electrons_eV": 4.26, "least_unscreened_plasma_energy_over_polarisations_eV": 3.8, "polarisation_of_plasmon_and_onset": "across c", "lowest_plasmon_eV": 13.14, "interband_onset_eV": null, "reflectance_percent": {"450 nm": 64, "550 nm": 69, "633 nm": 68, "650 nm": 68}, "permittivity_at_633_nm": {"ε1": -12, "ε2": 30}, "interband_ε2": {"0.5 eV": 38, "0.75 eV": 58, "1 eV": 65, "1.25 eV": 51, "1.5 eV": 40, "2 eV": 29, "3 eV": 11, "5 eV": 5.7}, "plasmonic_quality_−ε1/ε2_at_633_nm": 0.4, "colour_CIELAB": {"L*": 86, "a*": -2, "b*": 3, "C*": 4}, "sunlight_absorbed_by_an_opaque_piece_percent": 32, "daylight_through_a_10_nm_film_percent": 16, "width_of_hyperbolic_range_eV": 0.0, "absorption_of_a_small_sphere_in_water_um2_per_um3": {"400 to 700 nm": 14, "700 to 1350 nm": 3.1}, "mean_interband_ε2_from_800_to_2500_nm": 53}, "ground_state": {"method": "r²SCAN", "program": "dft", "energy_above_hull_meV_per_atom": 0, "magnetic_order": "ferromagnetic"}, "notes_on_the_results": {"notes": ["The free electrons' plasma energy is 4.26 eV (4.5 across c and 3.8 along c). The plasmon is given for light polarised across c, where the crystal conducts best. That polarisation's ε₁ first rises through zero at 0.58 eV, but with an ε₂ of 49 that is too damped to count as a plasmon. The lowest zero that is sharp, or has little loss, is the plasmon at 13.14 eV.", "Up to 8 eV, the mean ε₂ of the transitions between bands has local peaks of 67 at 1.0 eV and 7.4 at 6.1 eV. For light polarised across c, the ε₂ of the transitions between bands is already over 1 at 0.3 eV, the lowest energy that is looked at, so no onset is given. A clear window, in which it stays under 1 just above the plasmon, is looked for only where the plasmon lies under 5 eV.", "The absorption of a small sphere of it in water has no strong, clear peak between 0.5 and 5 eV, but rises to 75 μm² per μm³ by 5 eV. The sphere's plasmon needs ε₁ near −3.5 and a small ε₂.", "From 0.52 eV to 0.57 eV, ε₁ is negative for one polarisation and positive for another. But to count as hyperbolic it has to be larger in size than ε₂ in both, and no such range is 0.05 eV wide. Within that stretch it comes nearest at 0.55 eV, where ε is −6.0 + 47i across c and 7.3 + 61i along c."]}, "run_times": {"this_property": ["r²SCAN single point with independent-particle optics (12 atoms, 726 k-points, 363-point k-mesh for the optics, 192 bands, k·p interpolation between the k-points, spin-polarised): 97 s on 16 vCPUs (AMD EPYC)."]}}